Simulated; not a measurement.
{"formula": "Mg2(SO3)(SO4)", "space_group": "P-1", "property": "band gap", "method": {"name": "HSE06, without phonons or spin–orbit coupling, but for the values that name the coupling", "program": "dft"}, "notes": ["HSE06's band edges were sought on its k-mesh, at points where the ground state's bands lie at or near their edges, and where its own levels pointed to a narrower gap. So a place that symmetry doesn't fix is usually taken from those bands, and is only rough.", "Coordinates of k are in the reciprocal axes of the conventional cell."], "structure": {"cell": {"a": 5.716, "b": 5.806, "c": 9.265, "alpha": 71.92, "beta": 75.38, "gamma": 85.49}, "sites": [["Mg", "2i", 0.0934, 0.225, 0.0274], ["Mg", "2i", 0.2569, 0.1414, 0.4999], ["S", "2i", 0.0055, 0.5496, 0.6894], ["S", "2i", 0.4729, 0.034, 0.8039], ["O", "2i", 0.036, 0.5242, 0.8509], ["O", "2i", 0.0678, 0.8051, 0.5897], ["O", "2i", 0.1693, 0.376, 0.6302], ["O", "2i", 0.2054, 0.9779, 0.902], ["O", "2i", 0.2446, 0.4818, 0.3096], ["O", "2i", 0.3783, 0.1673, 0.1156], ["O", "2i", 0.4742, 0.9777, 0.6498]], "relaxed_in": "r²SCAN", "starting_structure": "a calculated one from the Alexandria database"}, "values": {"band_gap_eV": 6.61, "gap_type": "indirect", "valence_top_at": "near k = (−0.03, 0.53, 0.31)", "conduction_bottom_at": "Γ", "least_direct_gap_eV": 6.74, "least_direct_gap_at": "Γ", "band_gap_with_spin_orbit_eV": 6.61}, "ground_state": {"method": "r²SCAN", "program": "dft", "energy_above_hull_meV_per_atom": 104, "band_gap_eV": 5.57, "magnetic_order": "none"}, "notes_on_the_results": {"notes": ["Spin–orbit coupling doesn't change the gap in r²SCAN on this structure, and so is taken not to change HSE06's."], "on_the_method": {"known_error": "In our tests on 19 crystals other than halides to which it gave over 6 eV, HSE06 missed the measured gap, mostly an edge of absorption, by 0.65 eV on average, and was usually too narrow."}}, "run_times": {"this_property": ["HSE06 single point with band energies (22 atoms, 24 k-points, bands at 5 k-points): 17 s on 16 vCPUs (AMD EPYC).", "r²SCAN+SOC single point with band energies (22 atoms, 40 k-points, with a search for the band edges over many further k-points): 20 s on 16 vCPUs (AMD EPYC).", "Together these used 9.9 vCPU-minutes.", "Of these, the runs added for a study of the band edges with spin–orbit coupling (methods run: r²SCAN+SOC) used 5.3 vCPU-minutes.", "A calculation may also rest on runs that weren't added for it."]}}